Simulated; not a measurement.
{"formula": "Rb2PuSi3O9", "space_group": "P6_3/m", "property": "Bader charges", "method": {"name": "r²SCAN+U (U = 1 eV on Pu), with Bader's analysis of the density", "program": "our DFT code", "known_error": "In our tests on over 100 crystals, our DFT code's and VASP's mean charges of an element differed by 0.01 e in the median, and by about 0.3 e at most, in perchlorates, where our DFT code's match a calculation with all the electrons."}, "notes": ["Sites are numbered by element in the order of the structure's list, and are given only where an element's atoms differ by 0.05 e or more.", "A Bader charge is not an oxidation state: in a salt it's usually smaller, and in an alloy it also counts how the atoms share the space.", "Our own script averages the atoms' charges, and gives any maximum of the density on a bond between two like atoms of a non-metal or metalloid to those atoms.", "The values leave out spin–orbit coupling.", "The remaining notes are on the crystal's structure and ground state.", "r²SCAN+U can choose the wrong magnetic order, or give one to a crystal that really has none."], "caution": "The crystal's structure or ground state is in some doubt; see the notes after the results.", "values": {"mean_charges_e": {"Rb": 0.89, "Pu": 2.63, "Si": 3.32, "O": -1.6}, "charges_of_unlike_sites_e": {"O1": -1.7, "O2": -1.54}, "mean_basin_volumes_Å3": {"Rb": 27.2, "Pu": 16.3, "Si": 2.8, "O": 17.6}}, "structure": {"cell": {"a": 7.179, "c": 10.64}, "sites": [["Rb", "4f", "1/3", "2/3", 0.0578], ["Pu", "2b", 0, 0, 0], ["Si", "6h", 0.3944, 0.1327, 0.25], ["O", "6h", 0.4919, 0.3949, 0.25], ["O", "12i", 0.0287, 0.7626, 0.6219]], "relaxed_in": "r²SCAN+U (U = 1 eV on Pu)", "starting_structure": "a guess, made by putting other elements into another crystal's structure, and relaxing or resizing it with learned potentials"}, "ground_state": {"method": "r²SCAN+U", "program": "our DFT code", "energy_above_hull_meV_per_atom": 0, "magnetic_order": "ferromagnetic", "kind_of_order_is_decided_in_this_method": false}, "notes_on_the_results": {"notes": ["The remaining notes are on the crystal's structure and ground state.", "The ground state's moments on plutonium are the spins alone, without the orbital moments that spin–orbit coupling brings. The real moments on plutonium, and their order, may be quite different, or they may vanish.", "The magnetic order is undecided, since the lowest states are too close to rank with confidence.", "The gap depends on the order: in r²SCAN+U and on the same k-points, another state, with opposed spins and no net moment, has a gap that is 0.19 eV wider."]}, "run_times": {"this_property": ["Our DFT code, r²SCAN+U single point with Bader charges (30 atoms, 144 k-points, spin-polarised): 63 s on 16 vCPUs (Intel Xeon)."]}}